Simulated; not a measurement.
{"material": "amorphous SiO₂/largely crystalline HfO₂ with an oxide layer of 50% Be and 50% C, at 3.6×10¹⁴ cations/cm²", "family": "thinner and thicker dipole layers between amorphous silica and largely crystalline hafnia", "design": {"dopant": "Be", "codopant": "C", "share": 50, "cations": 4}, "added_cations_1e14_per_cm2": {"Be": 1.81, "C": 1.81}, "method": "Learned potentials made this structure. NEP89 quenched the two films, and PET-MAD relaxed them, and then, with every mass set to 25 u, melted the middle of the stack at 5000 K, held it at 3200 K for 4.5 ps, cooled it to 1400 K in 9 ps and then to 100 K, and relaxed it. r²SCAN at 500 eV (PAW, Γ point, dipole correction) then relaxed it for up to 12 steps, towards 0.12 eV/Å. Atoms tagged 0 stayed where the potentials put them, and those tagged 2 moved as one body. The undoped stacks' and crystalline oxides' values were calculated beforehand in the DFT code, with the same PAW files. A threshold shift is the vacuum step of a blank, which is the same stack with a layer of HfO₂, less this stack's. In trials with C alone, at eight cations a cell, no chain of bonds joined the silica to the hafnia in 12 of 16 cells. The shift of such a cell is that of two separate faces with the oxide between them, and not of a bonded gate stack. About half of the carbon was free CO₂. The blank's layer has as many cations as this one. What HSE06 adds to the blank is taken from a blank with eight. No cell was tested for whether bonds still join the silica to the hafnia.", "check_against_measurements": "At this dose the method failed its check. With La, Al and Y, mean shifts from the blank were 0.165 V off, where predicting no shift gives 0.166, though the three came out in the measured order. From the stack with no layer, which wasn't the check's zero, they were 0.05 V off. The measured values were interpolated or scaled from other doses, and the other elements and quantities are unchecked at this one. No measured shift was compared for Be. No measured shift was compared for C.", "limits": "There is no silicon channel, gate metal or fixed charge, and the layer was put at the interface by hand. The potentials have no explicit long-range electrostatics. PET-MAD's energies favour large dipoles more than r²SCAN's do, so it probably exaggerates differences between layers. The slab's free faces can set its gap. The melt's height is fixed by an assumed volume for each oxide, which the added thickness mostly repeats.", "note": "This is one small glass. Its step scatters from glass to glass by 0.6 to 1.2 V, depending on the layer, so only the mean of many is a prediction. A state's shares are as the DFT code divides it among the atoms, and another division would give other shares.", "zero_of_the_shifts": "The blank only adds HfO₂ to HfO₂, which should shift nothing, yet its vacuum step lies 0.21 ± 0.05 V from that of the stack with no layer, for an unknown cause. So the zero of these shifts is unsure by about that much, and those from the blank were mostly more negative than the measured ones. This layer's mean shift is negative from the blank and positive from the stack with no layer, so the calculation doesn't show which way it moves a threshold.", "threshold_shift_of_all_cells_V": {"mean": -0.078, "standard_error": 0.097, "cells": 120, "mean_from_the_stack_with_no_layer": 0.145}, "r2SCAN": {"vacuum_step_hafnia_less_silica_eV": -0.867, "slab_gap_eV": 4.478, "highest_filled_state_shares": {"Si": 0.0, "O": 0.95, "Hf": 0.05, "C": 0.0, "Be": 0.0}, "lowest_empty_state_shares": {"Si": 0.0, "O": 0.39, "Hf": 0.61, "C": 0.0, "Be": 0.0}, "threshold_shift_V": -0.664, "largest_force_left_eV_per_angstrom": 0.119, "dopants": {"Be": {"effective_coordination_number": 2.67, "oxygen_bond_angstrom": 1.54, "share_of_its_oxygens_on_Si": 0.5, "share_of_its_oxygens_on_Hf": 0.67}, "C": {"effective_coordination_number": 2.95, "oxygen_bond_angstrom": 1.281, "share_of_its_oxygens_on_Si": 0.0, "share_of_its_oxygens_on_Hf": 1.0}}, "Si_O_Si_bridges": 47, "oxygens_on_one_Si": 3, "O_O_bonds": 0}, "structure_from_the_learned_potentials": {"cell_angstrom": [10.5, 10.5, 28.0], "elements": "Si O O Si O O O O O O O O O O Si O O O O Si O Si O Si O O O Si O O Si O Si Si O O O O O Si O O Si Si Si Si Si O O O O O O Si Si O O O Si Si Si Si O O O O O O Si Si O O O O Hf O O Hf Hf O O Hf O O O O O Hf Hf O O Hf Hf O O Hf O O O O O Hf O O O Hf Hf Hf O O Hf O O O Hf O O O O O O O O Hf O Hf Hf Hf Hf O O O O O O O O Hf Hf Hf Hf O O O O O O C C O Be Be O O", "tags": "1001111100110100100000001010110110011001000101000001100100111100111110012212212222211111122211212111212122211212122211221122112121112212122211111111111111", "positions_angstrom": [[5.582, 5.274, 10.071], [6.033, 1.217, 6.487], [3.886, 8.082, 8.803], [4.777, 4.133, 12.541], [1.422, 1.296, 12.114], [0.043, 6.739, 11.912], [10.378, 0.375, 9.946], [7.12, 4.933, 10.428], [4.447, 2.524, 8.214], [1.002, 2.716, 5.451], [6.203, 4.043, 13.291], [7.44, 2.314, 11.351], [8.086, 0.843, 8.173], [1.342, 7.865, 9.84], [3.244, 1.565, 8.744], [6.092, 9.52, 8.02], [4.812, 4.09, 10.901], [9.304, 9.105, 8.222], [6.905, 5.936, 6.216], [1.547, 9.244, 6.054], [5.449, 5.414, 8.466], [9.769, 4.477, 8.683], [0.288, 3.91, 7.583], [2.596, 6.413, 6.177], [5.349, 9.421, 10.464], [10.462, 9.365, 5.775], [7.984, 10.351, 10.599], [6.982, 0.121, 7.19], [4.934, 4.684, 17.559], [4.112, 5.566, 13.006], [2.14, 1.703, 6.065], [9.062, 4.423, 12.006], [4.137, 6.953, 12.143], [4.805, 9.402, 8.99], [7.857, 9.764, 6.121], [8.92, 3.341, 9.491], [2.598, 7.378, 11.981], [8.753, 5.523, 7.993], [1.642, 5.239, 5.579], [2.976, 1.607, 11.797], [5.622, 3.816, 6.315], [9.032, 7.354, 6.158], [8.516, 5.862, 6.429], [7.803, 0.842, 12.029], [4.952, 2.414, 6.663], [0.228, 0.298, 11.559], [9.152, 8.893, 6.587], [4.192, 6.049, 6.158], [2.104, 0.169, 5.513], [2.278, 7.878, 5.472], [9.487, 4.816, 5.568], [2.964, 1.997, 10.246], [0.71, 9.294, 11.938], [5.515, 5.344, 6.83], [2.284, 7.912, 8.555], [3.849, 0.292, 12.099], [2.138, 6.531, 7.732], [2.01, 1.713, 7.701], [8.932, 10.404, 9.258], [1.149, 7.824, 11.436], [0.019, 5.146, 11.546], [8.082, 3.696, 10.843], [3.814, 0.082, 8.581], [1.738, 9.137, 7.658], [0.11, 5.132, 9.917], [9.437, 0.77, 12.407], [5.015, 6.618, 10.803], [6.376, 10.47, 12.553], [5.064, 9.721, 11.984], [0.465, 4.179, 5.993], [3.65, 2.209, 5.716], [4.79, 8.327, 12.765], [7.224, 10.0, 22.483], [1.976, 2.989, 22.5], [6.973, 8.209, 18.376], [1.976, 9.994, 22.488], [4.42, 6.486, 22.549], [2.021, 8.219, 18.385], [5.849, 2.99, 21.009], [9.664, 2.993, 22.546], [7.224, 2.997, 22.476], [0.604, 9.995, 21.017], [9.665, 6.496, 22.54], [8.342, 9.592, 17.77], [9.512, 0.42, 15.326], [8.991, 4.349, 17.742], [1.263, 1.263, 16.707], [3.094, 2.226, 15.736], [7.1, 4.866, 18.401], [1.976, 6.496, 22.499], [4.42, 2.984, 22.544], [0.606, 2.996, 21.026], [7.829, 4.687, 14.541], [8.39, 6.735, 18.183], [9.989, 4.744, 20.731], [6.213, 0.4, 14.814], [2.012, 8.242, 20.537], [3.188, 2.743, 17.718], [6.593, 1.181, 16.525], [7.608, 1.436, 13.76], [7.261, 8.244, 20.532], [10.008, 6.274, 17.142], [9.987, 8.246, 20.725], [0.705, 10.098, 18.886], [2.015, 4.747, 20.544], [8.519, 8.245, 22.114], [3.268, 1.237, 22.122], [7.301, 1.089, 18.344], [3.131, 9.874, 18.075], [7.262, 4.752, 20.528], [2.215, 1.085, 18.508], [4.419, 9.987, 22.547], [9.227, 1.517, 17.842], [9.665, 9.995, 22.54], [8.515, 1.244, 22.111], [7.259, 1.245, 20.525], [3.509, 2.931, 12.724], [6.009, 6.497, 18.99], [9.988, 1.248, 20.727], [4.732, 1.238, 20.725], [0.885, 2.997, 18.868], [3.088, 6.601, 18.027], [4.738, 4.741, 20.734], [3.268, 8.236, 22.122], [6.517, 2.955, 18.852], [2.302, 4.805, 18.386], [8.516, 4.744, 22.114], [10.073, 10.195, 17.009], [5.85, 9.99, 21.014], [1.746, 3.089, 14.689], [4.306, 0.914, 14.885], [0.454, 8.211, 16.964], [2.012, 1.249, 20.537], [4.736, 8.238, 20.731], [4.516, 3.776, 15.553], [7.226, 6.496, 22.493], [6.594, 4.404, 16.204], [0.606, 6.495, 21.022], [5.855, 6.491, 21.019], [3.271, 4.738, 22.127], [10.267, 3.018, 16.961], [6.083, 10.0, 18.918], [6.283, 7.559, 16.522], [0.751, 6.368, 18.917], [9.151, 5.876, 15.365], [6.769, 6.702, 14.519], [0.993, 4.754, 16.872], [5.272, 4.281, 16.427], [6.574, 7.695, 15.273], [1.201, 4.387, 12.267], [8.908, 1.619, 14.609], [1.897, 3.627, 13.31], [6.635, 8.914, 14.825], [9.057, 3.124, 15.159]]}, "structure_after_r2SCAN": {"cell_angstrom": [10.5, 10.5, 28.0], "elements": "Si O O Si O O O O O O O O O O Si O O O O Si O Si O Si O O O Si O O Si O Si Si O O O O O Si O O Si Si Si Si Si O O O O O O Si Si O O O Si Si Si Si O O O O O O Si Si O O O O Hf O O Hf Hf O O Hf O O O O O Hf Hf O O Hf Hf O O Hf O O O O O Hf O O O Hf Hf Hf O O Hf O O O Hf O O O O O O O O Hf O Hf Hf Hf Hf O O O O O O O O Hf Hf Hf Hf O O O O O O C C O Be Be O O", "tags": "1001111100110100100000001010110110011001000101000001100100111100111110012212212222211111122211212111212122211212122211221122112121112212122211111111111111", "positions_angstrom": [[5.536, 5.228, 10.066], [6.033, 1.217, 6.487], [3.886, 8.082, 8.803], [4.798, 4.04, 12.509], [1.438, 1.262, 12.094], [0.026, 6.695, 11.911], [10.395, 0.374, 9.922], [7.077, 4.875, 10.409], [4.447, 2.524, 8.214], [1.002, 2.716, 5.451], [6.28, 3.892, 13.087], [7.438, 2.223, 11.262], [8.086, 0.843, 8.173], [1.359, 7.847, 9.852], [3.244, 1.565, 8.744], [6.092, 9.52, 8.02], [4.741, 4.04, 10.86], [9.304, 9.105, 8.222], [6.905, 5.936, 6.216], [1.547, 9.244, 6.054], [5.449, 5.414, 8.466], [9.769, 4.477, 8.683], [0.288, 3.91, 7.583], [2.596, 6.413, 6.177], [5.375, 9.313, 10.446], [10.462, 9.365, 5.775], [8.031, 10.266, 10.588], [6.982, 0.121, 7.19], [5.221, 4.254, 17.299], [4.145, 5.471, 13.016], [2.14, 1.703, 6.065], [9.017, 4.363, 11.993], [4.118, 6.867, 12.167], [4.805, 9.402, 8.99], [7.857, 9.764, 6.121], [8.911, 3.329, 9.462], [2.57, 7.285, 12.016], [8.753, 5.523, 7.993], [1.642, 5.239, 5.579], [2.993, 1.548, 11.758], [5.622, 3.816, 6.315], [9.032, 7.354, 6.158], [8.516, 5.862, 6.429], [7.787, 0.766, 11.97], [4.952, 2.414, 6.663], [0.256, 0.269, 11.528], [9.152, 8.893, 6.587], [4.192, 6.049, 6.158], [2.104, 0.169, 5.513], [2.278, 7.878, 5.472], [9.487, 4.816, 5.568], [2.935, 2.009, 10.232], [0.689, 9.256, 11.922], [5.515, 5.344, 6.83], [2.284, 7.912, 8.555], [3.786, 0.174, 11.96], [2.138, 6.531, 7.732], [2.01, 1.713, 7.701], [8.951, 10.394, 9.238], [1.145, 7.777, 11.446], [-0.001, 5.104, 11.56], [8.034, 3.638, 10.797], [3.814, 0.082, 8.581], [1.738, 9.137, 7.658], [0.106, 5.093, 9.938], [9.474, 0.818, 12.358], [4.972, 6.563, 10.808], [6.342, 10.398, 12.449], [5.024, 9.63, 11.948], [0.465, 4.179, 5.993], [3.65, 2.209, 5.716], [4.756, 8.26, 12.772], [7.54, 9.601, 22.178], [2.292, 2.59, 22.195], [7.303, 7.814, 18.082], [2.292, 9.594, 22.183], [4.736, 6.087, 22.244], [2.307, 7.829, 18.07], [6.165, 2.59, 20.704], [9.98, 2.594, 22.241], [7.54, 2.597, 22.171], [0.92, 9.595, 20.711], [9.981, 6.097, 22.235], [8.645, 9.22, 17.41], [9.831, 0.154, 14.99], [9.283, 3.963, 17.321], [1.586, 0.833, 16.39], [3.286, 1.912, 15.453], [7.425, 4.46, 18.08], [2.292, 6.097, 22.194], [4.736, 2.585, 22.239], [0.922, 2.596, 20.72], [8.08, 4.406, 14.213], [8.72, 6.346, 17.919], [10.305, 4.345, 20.426], [6.357, 0.064, 14.695], [2.328, 7.842, 20.232], [3.507, 2.302, 17.386], [6.777, 0.872, 16.354], [7.669, 1.22, 13.67], [7.577, 7.844, 20.226], [10.295, 5.906, 16.821], [10.303, 7.846, 20.42], [0.987, 9.71, 18.567], [2.331, 4.347, 20.238], [8.835, 7.845, 21.808], [3.584, 0.837, 21.817], [7.664, 0.696, 18.074], [3.429, 9.469, 17.808], [7.578, 4.352, 20.222], [2.505, 0.683, 18.207], [4.735, 9.587, 22.242], [9.562, 1.157, 17.474], [9.981, 9.595, 22.234], [8.831, 0.845, 21.806], [7.575, 0.846, 20.22], [3.55, 2.804, 12.737], [6.333, 6.103, 18.674], [10.304, 0.848, 20.422], [5.048, 0.838, 20.42], [1.223, 2.621, 18.548], [3.362, 6.213, 17.72], [5.054, 4.341, 20.429], [3.584, 7.837, 21.817], [6.868, 2.568, 18.57], [2.539, 4.432, 18.105], [8.832, 4.345, 21.809], [10.375, 9.841, 16.652], [6.166, 9.591, 20.709], [1.672, 2.756, 14.656], [4.445, 0.524, 14.684], [0.754, 7.829, 16.64], [2.328, 0.85, 20.232], [5.052, 7.839, 20.426], [4.714, 3.466, 15.266], [7.542, 6.096, 22.188], [6.833, 4.048, 15.87], [0.922, 6.096, 20.717], [6.171, 6.091, 20.714], [3.587, 4.338, 21.822], [10.577, 2.641, 16.466], [6.427, 9.6, 18.625], [6.633, 7.177, 16.206], [1.038, 5.98, 18.618], [9.414, 5.573, 15.035], [7.065, 6.431, 14.151], [1.267, 4.415, 16.569], [5.528, 3.923, 16.139], [6.884, 7.379, 14.962], [1.134, 4.303, 12.316], [9.19, 1.295, 14.168], [1.72, 3.448, 13.348], [6.922, 8.62, 14.566], [9.328, 2.825, 14.748]]}, "run_times": ["melt and quench of 2 cells with the learned potential PET-MAD, 64 runs (154 atoms): 2,190 to 4,213 s each on 4 vCPUs (AMD EPYC, Intel Xeon).", "r²SCAN relaxation, 121 runs (154 atoms): 111 to 4,008 s each on 16 vCPUs (AMD EPYC, Intel Xeon).", "HSE06 single point, 4 runs (154 atoms): 328 to 388 s each on 16 vCPUs (AMD EPYC)."]}